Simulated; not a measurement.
{"formula": "CuNbS3", "space_group": "Pnma", "property": "point defect", "of": {"defect": "interstitial S"}, "method": {"name": "r²SCAN supercell at one k-point, searched from several starting structures in PBEsol, corrected for its size, and set against HSE06's band edges", "program": "VASP 6.6.1, with our DFT code for the band edges and the permittivity, and pydefect 0.10.1 for the correction"}, "notes": ["Charges from +2 to −2 were calculated, in a supercell of 60 atoms whose images lie 9.5 Å apart. There, at one mean-value k-point, away from Γ, VASP relaxed 16 defect structures with PBEsol, and then, with r²SCAN, the best at each charge that the defect held. A relaxation stops, often at its first step in the second functional, once it is predicted to gain under 4 meV more in the first or 8 meV in the second, and that gain is counted. One that runs out of steps may have up to 50 meV left. The size correction (after Kumagai and Oba) uses a static permittivity of 9 to 55 by axis, from our DFT code's perturbation theory with r²SCAN. That functional gives this crystal a direct gap of only 0.54 eV, so the permittivity is a rough one, from a coarse k-mesh that avoids the points of high symmetry.", "Each charge's spin was chosen at a k-point that splits degenerate levels, and in PBEsol unless another came close there, so a higher one may be the true one. Only its likeliest places were calculated, so a lower one may have been missed. Only the nearest neighbours are listed, so longer bonds may be left out.", "The remaining notes are on the crystal's structure and ground state.", "r²SCAN puts Cu's and Ag's filled d levels too high, so such a compound's gap is typically 0.6 to 1.1 eV too narrow, and can close."], "caution": "Some of these results are doubtful; see the notes after them.", "values": {"host_band_gap_eV": 1.01, "stable_charges": [0], "further_charges_may_be_stable": true, "transition_levels": [], "formation_energy_with_fermi_level_at_valence_band_top_eV": {"0": 1.56}, "formation_energy_with_fermi_level_in_mid_gap_eV": 1.56, "growth_for_these_energies": {"favours_the_defect": "most", "chemical_potentials_from_elements_at_0_K_eV": {"S": 0.0}, "in_equilibrium_with": ["elemental S"]}, "opposite_growth": {"chemical_potentials_from_elements_at_0_K_eV": {"S": -0.29}, "in_equilibrium_with": ["solid Cu₃NbS₄ from the Materials Project", "solid CuNb₂S₄ from our own calculations"], "adds_to_formation_energy_eV": 0.29}}, "structure": {"cell": {"a": 9.542, "b": 3.512, "c": 11.926}, "sites": [["Cu", "4c", 0.2287, 0.25, 0.2132], ["Nb", "4c", 0.3944, 0.25, 0.8657], ["S", "4c", 0.277, 0.25, 0.3988], ["S", "4c", 0.4182, 0.25, 0.0986], ["S", "4c", 0.4157, 0.25, 0.6748]], "relaxed_in": "r²SCAN", "starting_structure": "a calculated one from the Open Quantum Materials Database"}, "ground_state": {"method": "r²SCAN", "program": "our DFT code", "energy_above_hull_meV_per_atom": 0, "magnetic_order": "none"}, "notes_on_the_results": {"notes": ["Aligned by the mean electrostatic potential, HSE06's valence-band top lies 0.43 eV below r²SCAN's, and its conduction-band bottom 0.09 eV above r²SCAN's, whose gap is 0.50 eV with the supercell's settings. Unless it is said below, a deep level stays put while those edges move, so its depth changes by that edge's shift.", "At a charge of 0, it has 1 S at 2.03 Å and 1 Cu at 2.27 Å, and one S atom has moved 1.0 Å away from it. At a charge of +2, it has 1 S at 2.00 Å and 1 Cu at 2.28 Å, and one S atom has moved 0.7 Å away from it.", "The following capture's numbers are only for information, and aren't settled, since the energy of one of its two charges isn't. At a charge of +1 the defect can capture a hole from the valence-band top, which frees 0.72 eV. Its luminescence isn't settled, since with the atoms held the charge of +2 didn't stay on the defect, so these numbers are only for information. The atoms then move, by 6.5 amu^½ Å in mass-weighted distance, and give 0.14 eV to phonons, so the emission peaks at 0.58 eV. By the forces that set off that motion, the phonons' mean energy is 10 meV, and so the Huang–Rhys factor is 14. That makes the band 0.09 eV wide at half its height in the cold, and 0.20 eV at 300 K. The two states' parabolas cross 0.60 eV up, which is the classical barrier to capture without light. Any error in HSE06's gap passes into these energies. This capture is at the level (+2/+1), 0.72 eV above the valence-band top and 0.30 eV below the conduction-band bottom. That isn't among the levels above, since the state at a charge of +1 misses being stable by 0.41 eV where it comes nearest. In that state, with one unpaired electron and 38% of the atoms' spin on five Cu and two S, it has 1 S at 2.03 Å, 1 Cu at 2.27 Å and 1 Nb at 2.48 Å, and one S atom has moved 1.0 Å away from it.", "At a charge of +2, but for the move of the valence-band top to HSE06's, holes are bound hardly more deeply than in the perfect crystal, if at all, and may lie on the host. So that charge isn't counted. Whether a charge more positive than 0 is stable isn't known, since that turns on an energy that this method can't give.", "These numbers aren't settled, and are only for information. With the Fermi level at the valence-band top, the formation energy came out at 0.95 eV at a charge of +2 and 1.67 eV at +1. Counted from the valence-band top, the runs put the level (+2/0) at 0.30 eV."], "on_the_method": {"known_error": "This sort of defect wasn't checked systematically, but donors' levels deeper than 0.1 eV were 0.4 eV from measured ones on average, and anion vacancies' 0.6 eV; formation energies were 0.5 eV off for Schottky and Frenkel pairs, nearly all in halides, and a like calculation of neutral oxygen vacancies was 0.8 eV off."}}, "run_times": {"this_property": ["Our DFT code, r²SCAN single point (20 atoms, 24 k-points): 18 s on 4 vCPUs (Intel Xeon).", "Our DFT code, HSE06 single point with band energies (20 atoms, 48 k-points, bands at 3 k-points): 2.5 min on 32 vCPUs (Intel Xeon).", "Our DFT code, r²SCAN single point with band energies (20 atoms, 48 k-points, bands at 4 k-points): 21 s on 4 vCPUs (Intel Xeon).", "Our DFT code, r²SCAN DFPT permittivity and Born charges with their ground state (20 atoms, 24 k-points): 5.8 min on 16 vCPUs (Intel Xeon).", "Our DFT code, r²SCAN DFPT Γ-point phonons with their ground state (20 atoms, 24 k-points): 45 min on 16 vCPUs (Intel Xeon).", "pydefect, finite-size charge corrections, 15 runs: 2 to 3 s each on 4 vCPUs, summing to 37 s.", "Its runs, timed or not, include those on the perfect crystal, and any on an element, but not those behind its hull of competing phases."]}}